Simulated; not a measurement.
{"formula": "FeAl12", "space_group": "Im-3", "property": "relaxed structure and formation energy", "method": {"name": "r²SCAN", "program": "dft", "known_error": "On magnetic metals in our tests, it missed measured formation enthalpies by 0.08 eV per atom and volumes by 2% on average. Its competing phases and elements may have used one too. Put on one zero, their energies agreed within 0.13 meV per atom in nine of ten, but about one magnetic run in fifty ended in another state."}, "notes": ["A learned potential took the relaxation's first steps, and DFT finished it. No distortion of lower symmetry was looked for, except any that an order of spins or orbitals brings, so the crystal may be unstable against one.", "The hull is built from a list of measured and predicted phases of these elements, in the same method. Most of those were relaxed by a learned potential and then loosely by DFT, which in a few left the potential's cell as it was.", "In our tests the cohesive energies of 22 transition metals missed by 0.4 eV per atom on average, and a compound carries its elements' errors in proportion.", "The states at the Fermi level are averaged over about 0.1 eV.", "The formation energy is relative to ferromagnetic bcc Fe and fcc Al.", "Our list of phases has no other structure of this formula, so none was compared.", "r²SCAN puts the magnetic metals Cr, Fe and Co too low in energy beside many of their compounds, so one that has been made can seem unstable, most of all where that element is among its competing phases. In our tests, the formation energies of CoSb, Co₂P, Zr₂Co, HfCo₂, FeGe, FeSi and Cr₃Si lay about 0.1 to 0.2 eV per atom above measured ones, but those of Pt's alloys with Cr or Fe (CrPt₃, FePt, FePt₃ and Fe₃Pt) lay about as far below.", "r²SCAN can give a metal moments that are too large, or that the real one lacks, and can choose the wrong order."], "structure": {"cell": {"a": 7.426}, "sites": [["Fe", "2a", 0, 0, 0], ["Al", "24g", 0, 0.1874, 0.3051]], "relaxed_in": "r²SCAN", "before_relaxation": {"source": "a calculated one, made by putting other elements into a structure from the Materials Project or the Crystallography Open Database and relaxing it with the learned potential PET-OMat", "space_group": "Im-3", "cell": {"a": 7.468}, "sites": [["Fe", "2a", 0, 0, 0], ["Al", "24g", 0, 0.1876, 0.3047]]}}, "values": {"formation_energy_eV_per_atom": -0.049, "energy_above_hull_meV_per_atom": 24, "cohesive_energy_eV_per_atom": 3.72, "band_gap_eV": 0.0, "states_at_fermi_level_per_eV_per_atom": 0.21, "unenhanced_sommerfeld_coefficient_mJ_per_K2_per_mol_of_atoms": 0.5, "density_g_per_cm3": 3.08, "volume_Å3_per_atom": 15.75, "magnetic_order": "antiferromagnetic", "kind_of_order_is_decided_in_this_method": true, "net_moment_μB_per_formula_unit": 0.0, "dimensions_of_bonding": 3, "is_polar": false, "nearest_neighbours_Å": {"Fe–Al": 2.66}, "neighbours": {"Fe": "12 Al at 2.66 Å [icosahedron]", "Al": "1 Fe at 2.66 Å and 10 Al at 2.74 to 2.90 Å"}, "lowest_mixture_of_other_formulas": [{"formula": "Al", "share_of_atoms": 0.673}, {"formula": "Fe4Al13", "space_group": "C2/m", "share_of_atoms": 0.327, "formation_energy_eV_per_atom": -0.221, "structure_is_from": "the Materials Project"}], "energy_above_that_mixture_meV_per_atom": 24}, "notes_on_the_results": {"notes": ["The relaxed crystal is itself among the listed phases, one built by analogy with a form of MnAl₁₂."]}, "run_times": {"relaxation_and_ground_state": ["The learned potential PET-OMat, first guess at the structure, which DFT may not use (13 atoms): 7 s on 4 vCPUs (AMD EPYC).", "r²SCAN single point, 5 runs (13 atoms): from 6 s (6×6×6 k-mesh, light settings) to 8 s (4×4×4 k-mesh, spin-polarised) on 4 vCPUs (AMD EPYC), summing to 34 s.", "r²SCAN single point, 3 runs (26 atoms, spin-polarised): from 5 s to 11 s (both of those: 108 k-points, light settings) on 16 vCPUs (AMD EPYC), summing to 26 s.", "r²SCAN relaxation, 7 runs (spin-polarised): from 8 s to 11 s (both of those: 13 atoms, 6×6×6 k-mesh, 5 steps) on 16 vCPUs (AMD EPYC), summing to 70 s.", "r²SCAN single point with band energies (26 atoms, 250 k-points, bands at 48 k-points, spin-polarised): 16 s on 16 vCPUs (AMD EPYC).", "Together these used 33 vCPU-minutes."]}}